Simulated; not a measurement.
{"material": "amorphous As₃₃Se₆₇", "family": "infrared chalcogenide glasses", "design": {"base": "Se", "second": "As", "second_percent": 33, "third": null, "third_percent": 0, "fourth": null, "fourth_percent": 0}, "nominal_atomic_percent": {"As": 33.0, "Se": 67.0}, "method": "One cell of this glass, which learned potentials quenched from the melt and DFT then relaxed. One cell's values scatter about the glass's. The melts were cooled under a load, which was chosen to bring six trial glasses near their measured densities. So fast a quench leaves more disorder than a real glass has, and the composition may really crystallise or unmix. VASP then calculated the cells in r²SCAN+rVV10 at one k-point, without spin. A cell counts as relaxed if no force is over 0.15 eV/Å. A learned potential proposes how the ions follow a strain or a field, and directions in which it slides are pinned. That can leave one cell's modulus a fifth too high. The moduli are Voigt's averages, an upper bound. Neighbours are counted within 0.4 Å of the sum of their covalent radii but not across four-membered rings, and their means are over the atoms. The mean bond length averages each kind of bond's median. The formation energy is from the elements' crystals and molecules, whose runs had their own cutoff and k-meshes, with no correction. The electrons' responses are plain r²SCAN's. The spectrum is of independent electrons on a finer mesh, with the empty bands raised by HSE06's shift. Tauc's line is fitted where α is 100,000 to 400,000 per cm. The index is at 1550 nm, from that spectrum alone. The index leaves out the defects' absorption, below the Tauc gap or under 0.25 eV in r²SCAN. A nearly gapless cell's index can be a fifth from the others'.", "check_against_measurements": {"summary": "Against measurements on chalcogenide films and glasses, this method's mean error, and its root-mean-square error in a change, were: density 3% low and 4% (32 cases, and 1 with no value); Young's modulus 14% low and 20% (32 cases); index 7% high and 11% (18 cases); dielectric constant κ 4% high and 24% (8 cases, and 2 with no value); Tauc gap 22% low and 29% (27 cases). Over amorphous materials of all sorts, they were 1% high and 2% for 50 bond lengths, and 1% high and 13% for 53 coordination numbers. Between like materials the Tauc gap did no better than predicting no change. There were too few cases to judge dielectric constant κ. No formation energy or thermal conductivity was compared.", "properties": {"density": {"bar": "met", "least_change_taken_as_resolved": "10%"}, "Young's modulus": {"bar": "missed, with an error in a change of 20%, against a bar of 13% and 44% for predicting no change", "least_change_taken_as_resolved": "22%"}, "refractive index": {"bar": "missed, with an error in a change of 11%, against a bar of 3.5% and 22% for predicting no change", "least_change_taken_as_resolved": "13%"}, "mean bond length": {"bar": "missed, with an error in a change of 2.7% among films, against a bar of 2% and 22% for predicting no change", "least_change_taken_as_resolved": "4%"}, "mean coordination number": {"bar": "missed, with an error in a change of 13% (15% among films), against a bar of 10% and 69% for predicting no change", "least_change_taken_as_resolved": "17%"}}, "failed": {"Tauc gap, between like materials": "an error in a change of 29%, against a bar of 9% and 24% for predicting no change"}}, "atoms_in_the_cell": {"As": 32, "Se": 65}, "density_g_per_cm3": 4.44, "youngs_modulus_gpa": 14.262, "mean_coordination": 2.351, "mean_bond_length_angstrom": 2.416, "formation_energy_ev_per_atom": -0.008, "static_dielectric_constant": 10.975, "refractive_index": 2.852, "tauc_gap_ev": 1.569, "bulk_modulus_gpa": 12.665, "shear_modulus_gpa": 5.434, "electronic_dielectric_constant": 7.904, "hse06_gap_between_levels_at_gamma_ev": 1.373, "failures": [], "structure_from_the_learned_potential": {"cubic_cell_side_angstrom": 14.197, "positions_angstrom": {"As": [[11.919, 7.722, 3.694], [2.394, 13.28, 5.612], [3.954, 9.22, 2.381], [3.863, 10.479, 6.585], [13.071, 13.254, 5.144], [6.44, 2.79, 3.056], [5.091, 1.261, 11.781], [6.498, 12.635, 13.771], [2.288, 5.498, 3.059], [3.717, 4.043, 8.022], [9.869, 7.305, 0.647], [10.227, 6.155, 11.171], [8.928, 1.994, 9.889], [2.768, 8.524, 13.59], [5.116, 6.114, 0.747], [1.224, 3.81, 1.592], [10.855, 0.519, 0.033], [7.546, 7.692, 6.895], [8.377, 10.808, 6.4], [6.624, 4.887, 11.824], [13.446, 3.522, 4.556], [6.76, 12.214, 7.647], [3.273, 4.127, 10.487], [0.829, 12.557, 2.331], [0.873, 5.618, 8.104], [12.698, 9.778, 6.152], [13.216, 9.214, 11.297], [9.883, 3.232, 3.701], [12.851, 12.806, 11.687], [5.011, 6.31, 4.546], [5.998, 14.189, 4.914], [9.386, 10.902, 14.16]], "Se": [[4.824, 3.709, 0.322], [2.034, 1.881, 2.713], [8.618, 12.586, 4.96], [10.575, 13.494, 12.202], [3.12, 6.324, 7.528], [1.464, 3.358, 7.493], [11.589, 2.995, 11.927], [4.603, 9.163, 8.462], [5.801, 10.94, 9.483], [8.674, 9.217, 1.54], [8.546, 2.936, 1.742], [6.99, 6.587, 13.512], [6.983, 9.182, 5.127], [13.609, 13.947, 9.684], [12.755, 1.928, 13.665], [12.367, 11.949, 7.067], [13.492, 11.704, 0.661], [0.407, 5.709, 4.488], [3.913, 0.874, 6.019], [7.168, 0.557, 12.789], [9.447, 0.47, 8.104], [9.862, 4.258, 12.957], [4.643, 6.02, 11.01], [2.898, 12.587, 1.114], [10.075, 3.942, 8.94], [7.078, 2.112, 5.332], [6.63, 5.556, 6.149], [10.143, 0.824, 3.623], [12.144, 7.826, 1.319], [11.963, 4.554, 6.173], [6.553, 6.216, 2.648], [2.064, 10.532, 12.418], [7.981, 6.105, 10.234], [5.753, 0.529, 2.545], [12.237, 3.297, 8.178], [11.975, 3.883, 2.649], [3.85, 4.185, 4.383], [1.244, 9.6, 10.435], [1.709, 8.938, 1.549], [1.211, 5.332, 10.484], [0.52, 0.438, 6.208], [6.797, 2.935, 9.094], [0.849, 1.344, 10.7], [4.893, 9.385, 0.168], [11.893, 11.032, 10.399], [1.838, 0.231, 12.484], [4.1, 11.619, 2.879], [0.512, 10.052, 4.74], [10.19, 8.155, 12.611], [7.632, 10.931, 12.484], [10.433, 8.074, 9.267], [8.579, 12.756, 9.154], [8.25, 12.631, 1.23], [3.806, 13.423, 11.647], [11.579, 0.898, 5.494], [2.605, 4.006, 13.829], [12.745, 7.765, 9.425], [5.426, 1.061, 9.403], [2.393, 11.991, 7.673], [0.031, 0.665, 2.209], [2.287, 8.819, 5.654], [9.75, 6.693, 4.038], [9.886, 7.19, 6.395], [11.364, 10.051, 4.177], [11.765, 13.032, 1.581]]}}, "structure_relaxed_by_dft": {"cubic_cell_side_angstrom": 14.122, "positions_angstrom": {"As": [[11.843, 7.52, 3.764], [2.3, 13.245, 5.556], [3.887, 9.217, 2.426], [3.713, 10.331, 6.473], [12.951, 13.223, 5.234], [6.302, 2.939, 2.905], [5.055, 1.298, 11.6], [6.427, 12.615, 13.66], [2.185, 5.547, 3.005], [3.715, 4.087, 7.949], [9.752, 7.221, 0.72], [10.294, 6.057, 11.252], [8.951, 2.078, 9.955], [2.626, 8.561, 13.487], [5.092, 6.098, 0.749], [1.179, 3.807, 1.547], [10.847, 0.613, 0.075], [7.533, 7.509, 7.02], [8.511, 10.458, 6.552], [6.58, 4.82, 11.815], [13.25, 3.486, 4.528], [7.003, 12.23, 7.474], [3.215, 4.075, 10.411], [0.85, 12.438, 2.276], [0.787, 5.57, 8.077], [12.527, 9.837, 6.194], [13.122, 9.179, 11.204], [9.742, 3.054, 3.582], [12.669, 12.741, 11.643], [5.021, 6.31, 4.557], [5.864, 0.085, 4.664], [9.363, 10.902, 14.073]], "Se": [[4.854, 3.673, 0.289], [1.935, 1.911, 2.78], [9.467, 11.68, 4.721], [10.45, 13.6, 12.128], [3.032, 6.378, 7.588], [1.491, 3.385, 7.339], [11.842, 3.018, 11.851], [4.601, 9.096, 8.356], [6.02, 10.826, 9.202], [8.679, 9.22, 1.576], [8.42, 2.958, 1.599], [6.933, 6.62, 13.411], [7.013, 9.054, 5.252], [13.532, 13.754, 9.618], [12.862, 1.874, 13.633], [12.235, 11.959, 7.19], [13.433, 11.673, 0.563], [0.255, 5.727, 4.427], [3.901, 0.908, 5.85], [7.125, 0.594, 12.64], [9.59, 0.5, 8.234], [10.06, 4.232, 12.927], [4.68, 5.952, 10.824], [2.96, 12.604, 1.14], [10.157, 3.982, 8.955], [6.937, 2.182, 5.192], [6.675, 5.426, 6.084], [9.93, 0.623, 3.659], [12.084, 7.613, 1.444], [11.707, 4.502, 6.096], [6.555, 6.202, 2.654], [1.962, 10.577, 12.34], [8.068, 5.968, 10.264], [5.523, 0.71, 2.349], [12.252, 3.211, 8.045], [11.854, 3.607, 2.547], [3.745, 4.246, 4.337], [1.176, 9.712, 10.302], [1.648, 9.006, 1.563], [1.122, 5.228, 10.458], [0.487, 0.49, 6.29], [6.85, 2.969, 9.03], [0.777, 1.302, 10.579], [4.767, 9.353, 0.194], [11.609, 10.929, 10.456], [1.806, 0.271, 12.404], [4.059, 11.605, 2.952], [0.391, 10.123, 4.77], [10.174, 8.091, 12.662], [7.569, 10.873, 12.424], [10.318, 8.223, 9.138], [8.691, 12.652, 9.152], [8.174, 12.629, 1.208], [3.774, 13.384, 11.565], [11.421, 0.942, 5.465], [2.617, 3.909, 13.744], [12.637, 7.781, 9.281], [5.468, 1.075, 9.23], [2.396, 11.943, 7.601], [14.077, 0.619, 2.363], [1.987, 8.671, 5.706], [9.829, 6.427, 4.152], [9.951, 7.216, 6.628], [11.231, 10.196, 4.088], [11.668, 12.921, 1.541]]}}, "run_times": ["melt and quench on a learned NEP in LAMMPS, and an anneal on PET-MAD-S 1.6, 6 runs (97 to 103 atoms): 703 to 1,156 s each on 4 vCPUs (AMD EPYC, Intel Xeon).", "r²SCAN+rVV10 relaxation in VASP, 6 runs (97 to 103 atoms): 411 to 2,178 s each on 16 vCPUs (AMD EPYC, Intel Xeon).", "r²SCAN response to a field in VASP, 3 runs (97 to 103 atoms): 2,157 to 2,661 s each on 16 vCPUs (AMD EPYC).", "r²SCAN+rVV10 force constants in VASP, 3 runs (97 to 103 atoms): 577 to 978 s each on 16 vCPUs (AMD EPYC, Intel Xeon).", "r²SCAN+rVV10 elastic constants in VASP, 6 runs (97 to 103 atoms): 636 to 1,660 s each on 16 vCPUs (AMD EPYC, Intel Xeon).", "HSE06 levels in VASP, 4 runs (97 to 103 atoms): 193 to 288 s each on 16 vCPUs (AMD EPYC).", "r²SCAN optical spectrum in VASP, 4 runs (97 to 103 atoms): 385 to 780 s each on 16 vCPUs (AMD EPYC, Intel Xeon).", "r²SCAN response to a field in VASP, with no result: 65 s on 16 vCPUs (Intel Xeon)."]}